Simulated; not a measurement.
{"formula": "YSe3O9", "space_group": "Cc", "property": "orbital make-up of the electronic states", "method": {"name": "r²SCAN, with Löwdin's projections of the states", "program": "our DFT code", "known_error": "In our tests on 61 crystals, our DFT code and VASP agreed within 0.05 eV on a centre and 1 point on a share nine times in ten, but another choice of orbitals often changes a share by 10 to 60% of itself, and typically moves a centre by 0.1 eV, or by 0.3 for an early metal's d and 0.7 for a metal's p."}, "notes": ["Our DFT code projects the states on free atoms' orbitals, made orthogonal by Löwdin's method, and our own script averages over energy, so counts and shares are approximate.", "A shell's centre is the mean energy of the middle 80% of its filled states, over all its element's atoms, and its marks are the means around their 10% and 90% points. Its count includes its share of the bonds, so a formally empty shell has one too.", "What a shell has below the lowest energy that is counted, as in the 2s bands of N, O and F, is left out, so its count can be short.", "Energies are from the valence-band top, and states are counted down to −12 eV. A shell may have gaps between its marks, so its centre is a mean and needn't be a level. Weight in a distant band can pull a mark far out, and the centre too.", "The shares of the highest filled and the lowest empty state are means over any states that are degenerate with them. Those within 0.3 eV can differ, since a flatter band nearby can outweigh that state.", "The rest of the states lies in shells that aren't named, such as most elements' outer s, or in no orbital, as between the atoms. Most metals' empty p shells aren't projected on, so their neighbours' counts and shares take in part of that weight.", "The d shell of Y is wide enough to take in part of the neighbours' states, so its weight in the filled states can be too high.", "These states are calculated without spin–orbit coupling, which would split Se 4p.", "The remaining notes are on the crystal's structure and ground state.", "r²SCAN can choose the wrong magnetic order, or give one to a crystal that really has none."], "caution": "The crystal's structure or ground state is in some doubt; see the notes after the results.", "structure": {"cell": {"a": 13.931, "b": 8.321, "c": 10.013, "beta": 126.84}, "sites": [["Y", "4a", 0, 0.236, 0], ["Se", "4a", 0.1406, 0.1256, 0.7893], ["Se", "4a", 0.2426, 0.4697, 0.7497], ["Se", "4a", 0.335, 0.0338, 0.6306], ["O", "4a", 0.0634, 0.1111, 0.8642], ["O", "4a", 0.131, 0.0564, 0.21], ["O", "4a", 0.1558, 0.3962, 0.8021], ["O", "4a", 0.1734, 0.3682, 0.1382], ["O", "4a", 0.2599, 0.3333, 0.652], ["O", "4a", 0.2908, 0.1248, 0.9645], ["O", "4a", 0.3706, 0.4691, 0.421], ["O", "4a", 0.4139, 0.0881, 0.292], ["O", "4a", 0.4351, 0.1292, 0.6224]], "relaxed_in": "r²SCAN", "starting_structure": "a calculated one from the Alexandria database"}, "values": {"filled_shells": {"Y 4d": {"electrons_per_atom": 1.1, "centre_eV": -3.42, "lower_mark_eV": -7.5, "upper_mark_eV": -1.1}, "Se 4p": {"electrons_per_atom": 1.8, "centre_eV": -5.09, "lower_mark_eV": -7.0, "upper_mark_eV": -2.2}, "O 2p": {"electrons_per_atom": 4.8, "centre_eV": -2.47, "lower_mark_eV": -6.2, "upper_mark_eV": -0.6}}, "shares_within_0.3_eV_of_the_valence_band_top_percent": {"O 2p": 77, "Se 4p": 10, "Y 4d": 1, "the rest": 12}, "shares_within_0.3_eV_of_the_conduction_band_bottom_percent": {"O 2p": 71, "Se 4p": 12, "Y 4d": 1, "the rest": 16}, "shares_of_the_highest_filled_state_percent": {"O 2p": 75, "Se 4p": 10, "Y 4d": 1, "the rest": 14}, "shares_of_the_lowest_empty_state_percent": {"O 2p": 69, "Se 4p": 13, "Y 4d": 3, "the rest": 15}, "other_spins_edge_below_the_valence_band_top_eV": 0.21, "other_spins_edge_above_the_conduction_band_bottom_eV": 3.19, "top_and_bottom_have_opposite_spins": true}, "ground_state": {"method": "r²SCAN", "program": "our DFT code", "energy_above_hull_meV_per_atom": 127, "magnetic_order": "ferromagnetic", "kind_of_order_is_decided_in_this_method": false}, "notes_on_the_results": {"notes": ["The remaining notes are on the crystal's structure and ground state.", "The magnetic order is undecided, since the lowest states are too close to rank with confidence.", "The gap depends on the order: in r²SCAN and on the same k-points, another state, with opposed spins and no net moment, has a gap that is 0.07 eV wider.", "Where a spin is spread over several atoms, as here, the gap in r²SCAN was typically about half of HSE06's in our tests."]}, "run_times": {"this_property": ["Our DFT code, r²SCAN single point with density of states (26 atoms, 5×5×5 k-mesh, 9×9×9 k-mesh for the density of states, spin-polarised): 5.3 min on 16 vCPUs (AMD EPYC)."]}}